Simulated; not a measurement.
{"formula": "TiRuGe", "space_group": "Ima2", "property": "surface energy and work function", "of": {"face": "(0 1 1)", "terminations": ["Ti, with 2 Ti at 0.68 Å beneath it as cut", "Ti, with 2 Ge at 0.33 Å beneath it as cut"]}, "method": {"name": "r²SCAN on a slab", "program": "dft", "known_error": "In our r²SCAN tests, work functions were 0.2 eV too low on average and up to 0.7 (37 faces of 16 crystals), and five elements' mean surface energies within 21% of measurement; compounds' are untested."}, "notes": ["The surface stress is rough: in our test on one face of a metal, it went from 0.8 to 1.9 N/m with the mesh and the thickness.", "The cut breaks 21.3 Ti–Ru (2.78 to 3.35 Å), 19.1 Ti–Ge (2.65 to 2.68 Å), 8.5 Ru–Ge (2.50 to 2.51 Å) and 8.5 Ti–Ti (3.32 to 3.43 Å) bonds per nm², for the two new faces together.", "The slab's two sides differ, so its energy and stress are their means, and any pair of numbers is in the order of the terminations.", "The slab is bare and stoichiometric. A learned potential (PET-OMat) chose its cut and starting positions, from which r²SCAN relaxed it, with its middle held. A reconstruction may have been missed, and no other thickness was tried."], "caution": "The crystal's structure or ground state is in some doubt; see the notes after the results.", "values": {"mean_surface_energy_J_per_m2": 2.42, "work_function_eV": [3.71, 4.39], "mean_tensile_surface_stress_averaged_over_directions_N_per_m": 2.0, "outer_atoms_move_out_from_slab_middle_A": [{"Ti": -0.42}, {"Ti": -0.28}]}, "structure": {"cell": {"a": 7.189, "b": 11.316, "c": 6.558}, "sites": [["Ti", "4b", 0.25, 0.0015, 0], ["Ti", "4b", 0.25, 0.2275, 0.3481], ["Ti", "4b", 0.25, 0.6942, 0.8838], ["Ru", "4a", 0, 0, 0.3311], ["Ru", "8c", 0.04, 0.6259, 0.208], ["Ge", "4b", 0.25, 0.0363, 0.5901], ["Ge", "8c", 0.0059, 0.6673, 0.5802]], "relaxed_in": "r²SCAN", "starting_structure": "a calculated one from the Materials Project", "slab": {"atoms": 36, "thickness_A": 11.3, "surface_cell": {"a": 7.19, "b": 7.46, "gamma": 118.8}}}, "ground_state": {"method": "r²SCAN", "program": "dft", "energy_above_hull_meV_per_atom": 7, "magnetic_order": "none"}, "notes_on_the_results": {"notes": ["Another cut of this face gives 2.36 J/m², as the mean of its two sides.", "The remaining notes are on the crystal's structure and ground state.", "Learned potentials relaxed some other structures of this formula and put them higher, and DFT didn't calculate them, so one may still be lower."]}, "run_times": {"this_property": ["The learned potential PET-OMat, first guess at the structure, which DFT may not use (18 atoms): 9 s on 4 vCPUs (AMD EPYC).", "The learned potential PET-OMat, screening and relaxations of candidate slabs, 3 runs (at most 112 atoms): from 1.8 min (1 face) to 6.0 min (13 faces) on 16 vCPUs (Intel Xeon), summing to 9.9 min.", "r²SCAN relaxation in a fixed cell (54 atoms, 25 k-points, cell with vacuum, 7 steps): 4.4 min on 16 vCPUs (AMD EPYC).", "r²SCAN relaxation in a fixed cell (36 atoms, 30 k-points, cell with vacuum, 6 steps): 6 s on one H100 GPU.", "r²SCAN single point (54 atoms, 64 k-points, cell with vacuum): 8 s on one H100 GPU.", "r²SCAN single point (18 atoms, 896 k-points): 66 s on 16 vCPUs (AMD EPYC).", "r²SCAN single point, 2 runs: 6.7 min (36 atoms, 72 k-points, cell with vacuum) and 10 min (18 atoms, 792 k-points) on 4 vCPUs (Intel Xeon).", "r²SCAN relaxation in a fixed cell, 4 runs (cell with vacuum): from 2.0 min (36 atoms, 30 k-points, 6 steps) to 7.7 min (72 atoms, 18 k-points, 8 steps) on 16 vCPUs (Intel Xeon), summing to 14 min.", "r²SCAN single point, 6 runs: from 65 s (36 atoms, 64 k-points, cell with vacuum) to 12 min (36 atoms, 495 k-points) on 16 vCPUs, summing to 21 min.", "Together these used 15 vCPU-hours and 14 s of an H100.", "These runs were for 6 cuts of its faces together."]}}